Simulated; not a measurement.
{"formula": "MgInAlO4", "space_group": "P4_122", "property": "relaxed structure and formation energy", "method": {"name": "r²SCAN", "program": "dft", "known_error": "On oxides and halides in our tests, it missed measured formation enthalpies by 0.07 eV per atom and volumes by 1% on average. Its competing phases and elements may have used any of our builds. Put on one zero, their energies agreed within 0.13 meV per atom in nine of ten, but about one magnetic run in fifty ended in another state."}, "notes": ["A learned potential took the relaxation's first steps, and DFT finished it. No distortion of lower symmetry was looked for, except any that an order of spins or orbitals brings, so the crystal may be unstable against one.", "The hull is built from a list of measured and predicted phases of these elements, in the same method. Most of those were relaxed by a learned potential and then loosely by DFT, which in a few left the potential's cell as it was.", "A label such as O1 counts that element's sites, in the structure's order.", "Our list of phases has no other structure of this formula, so none was compared.", "The gap in r²SCAN is typically 20 to 30% too narrow, by our tests."], "values": {"formation_energy_eV_per_atom": -2.636, "energy_above_hull_meV_per_atom": 77, "cohesive_energy_eV_per_atom": 5.36, "band_gap_eV": 3.59, "gap_is_direct": true, "least_direct_gap_eV": 3.59, "density_g_per_cm3": 5.04, "volume_Å3_per_atom": 10.84, "magnetic_order": "none", "dimensions_of_bonding": 3, "is_polar": false, "nearest_neighbours_Å": {"Al–O": 1.8, "Mg–O": 2.06, "In–O": 2.13}, "neighbours": {"Mg": "6 O (2 at 2.06, 2 at 2.08 and 2 at 2.15 Å) [MgO₆ octahedron, angles 86 to 92°]", "In": "6 O (2 at 2.13, 2 at 2.17 and 2 at 2.19 Å) [InO₆ octahedron]", "Al": "4 O (2 at 1.80 and 2 at 1.83 Å) [AlO₄ tetrahedron]", "O1": "1 Al at 1.80 Å, 2 Mg at 2.06 and 2.08 Å and 1 In at 2.13 Å", "O2": "1 Al at 1.83 Å, 1 Mg at 2.15 Å and 2 In at 2.17 and 2.19 Å"}, "shortest_distances_of_other_pairs_Å": {"Mg–Mg": 2.9, "Mg–In": 2.99, "In–In": 3.09, "Mg–Al": 3.42, "In–Al": 3.43, "Al–Al": 3.66}, "lowest_mixture_of_other_formulas": [{"formula": "MgAl2O4", "space_group": "Fd-3m", "share_of_atoms": 0.5, "formation_energy_eV_per_atom": -3.254, "structure_is_from": "the Materials Project"}, {"formula": "In2O3", "space_group": "Ia-3", "share_of_atoms": 0.357, "formation_energy_eV_per_atom": -1.851, "structure_is_from": "the Materials Project"}, {"formula": "MgO", "space_group": "Fm-3m", "share_of_atoms": 0.143, "formation_energy_eV_per_atom": -2.973, "structure_is_from": "the Materials Project"}], "energy_above_that_mixture_meV_per_atom": 77}, "structure": {"cell": {"a": 5.989, "c": 8.459}, "sites": [["Mg", "4a", 0, 0.2339, 0], ["In", "4b", 0.5, 0.2348, 0], ["Al", "4c", 0.249, 0.249, 0.375], ["O", "8d", 0.0095, 0.2423, 0.2461], ["O", "8d", 0.244, 0.4964, 0.0063]], "relaxed_in": "r²SCAN", "before_relaxation": {"source": "a calculated one from the Open Quantum Materials Database", "space_group": "P4_122", "cell": {"a": 5.985, "c": 8.457}, "sites": [["Mg", "4a", 0, 0.234, 0], ["In", "4b", 0.5, 0.2343, 0], ["Al", "4c", 0.2483, 0.2483, 0.375], ["O", "8d", 0.01, 0.24, 0.2447], ["O", "8d", 0.2418, 0.4958, 0.0077]]}}, "notes_on_the_results": {"notes": ["Through its 6 O, Mg shares edges with 2 Mg and 4 In, and corners with 6 Al. Through its 6 O, In shares edges with 4 Mg and 2 In, and corners with 6 Al. Through its 4 O, Al shares corners with 6 Mg and 6 In.", "The formation energy is relative to hcp Mg, tetragonal In, fcc Al and O₂ molecules.", "No moments survive from a start with parallel spins.", "The band gap is direct, at Γ."]}, "run_times": {"relaxation_and_ground_state": ["The learned potential PET-MAD, first guess at the structure, which DFT may not use (28 atoms): 14 s on 4 vCPUs (AMD EPYC).", "r²SCAN single point, 2 runs (28 atoms): 23 s (36 k-points, spin-polarised) and 28 s (150 k-points) on 4 vCPUs (Intel Xeon).", "r²SCAN relaxation (28 atoms, 36 k-points, 4 steps): 11 s on 16 vCPUs (AMD EPYC).", "r²SCAN single point with band energies (28 atoms, 36 k-points, bands at 64 k-points): 21 s on 16 vCPUs (Intel Xeon).", "r²SCAN single point with band energies (28 atoms, 36 k-points, bands at 5 k-points): 20 s on 4 vCPUs (Intel Xeon).", "Together these used 14 vCPU-minutes."]}}